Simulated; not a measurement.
{"formula": "AgInSeS", "space_group": "Cc", "property": "pair of antisites", "of": {"defect": "Ag and In on each other's sites", "charge": 0}, "method": {"name": "r²SCAN+rVV10 supercell, relaxed in a fixed cell", "program": "dft", "known_error": "It wasn't checked against measurement; in our tests larger cells changed it by up to 0.52 eV, and may change it by more where the two atoms aren't neighbours or leave their sites."}, "notes": ["Two nearby atoms of unlike elements, from among Ag and In, were exchanged in a supercell of 64 atoms that repeats every 12.0 Å, and all atoms were relaxed in the fixed cell.", "Only the neutral defect was calculated, though in a crystal with a gap a charged one may cost less.", "The remaining notes are on the crystal's structure and ground state.", "r²SCAN+rVV10 puts Cu's and Ag's filled d levels too high, so such a compound's gap is typically 0.6 to 1.1 eV too narrow, and can close."], "values": {"energy_to_exchange_two_nearby_atoms_eV": 1.11}, "structure": {"cell": {"a": 8.453, "b": 8.481, "c": 7.111, "beta": 126.01}, "sites": [["Ag", "4a", 0, 0.1519, 0], ["In", "4a", 0.0113, 0.3753, 0.504], ["Se", "4a", 0.1328, 0.1187, 0.746], ["S", "4a", 0.1329, 0.3884, 0.2602]], "relaxed_in": "r²SCAN+rVV10", "starting_structure": "a calculated one from the Open Quantum Materials Database"}, "ground_state": {"method": "r²SCAN+rVV10", "program": "dft", "energy_above_hull_meV_per_atom": 5, "magnetic_order": "none"}, "notes_on_the_results": {"notes": ["The cheapest pair is Ag–In (4.01 Å), whose exchange takes 1.11 eV.", "The mean distance to the atoms that were nearest to each site goes from 2.60 to 2.56 Å with In on Ag's site (2 Se and 2 S, which end at 2.45 to 2.64 Å) and from 2.54 to 2.57 Å with Ag on In's site (2 Se and 2 S, which end at 2.45 to 2.65 Å).", "The crystal's gap in r²SCAN+rVV10 is 0.61 eV, and the swap leaves 2.0 electrons in it, about 0.2 eV above the valence band.", "A learned potential (PET-OMat) gave DFT its first guesses, and found no other low minimum by pushing the atoms around this pair, leaving aside any in which it goes back. Also relaxed: Ag–In (4.47 Å), 0.01 eV higher; Ag–In (4.15 Å), 0.03 eV higher; Ag–In (4.23 Å), 0.03 eV higher; Ag–In (4.31 Å), 0.03 eV higher; Ag–In (4.34 Å), 0.03 eV higher; Ag–In (4.05 Å), 0.03 eV higher."]}, "run_times": {"this_property": ["The learned potential PET-OMat, relaxations of a supercell with an antisite pair (64 atoms, 7 defect positions): 55 s on 16 vCPUs (AMD EPYC).", "r²SCAN+rVV10 relaxation in a fixed cell, 8 runs (64 atoms, 9 k-points): from 67 s (5 steps) to 1.9 min (8 steps) on 16 vCPUs (AMD EPYC), summing to 12 min.", "r²SCAN+rVV10 single point, 21 runs (64 atoms): from 59 s (9 k-points, spin-polarised) to 2.4 min (32 k-points) on 16 vCPUs (AMD EPYC), summing to 35 min.", "r²SCAN+rVV10 single point (8 atoms, 72 k-points): 10 s on 4 vCPUs (AMD EPYC).", "Together these used 13 vCPU-hours.", "Its runs, timed or not, include those on the perfect crystal."]}}